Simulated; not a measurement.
{"formula": "ZrMoGe", "space_group": "Pnma", "property": "surface energy and work function", "of": {"face": "(0 0 1)", "termination": "Zr, with Ge at 0.24 Å beneath it as cut"}, "method": {"name": "r²SCAN on a slab", "program": "dft", "known_error": "In our r²SCAN tests, work functions were 0.2 eV too low on average and up to 0.7 (37 faces of 16 crystals), and five elements' mean surface energies within 21% of measurement; compounds' are untested."}, "notes": ["The surface stress is rough: in our test on one face of a metal, it went from 0.8 to 1.9 N/m with the mesh and the thickness.", "The cut breaks 23.9 Zr–Mo (3.15 to 3.32 Å), 15.9 Zr–Ge (2.79 Å) and 8.0 Mo–Ge (2.66 Å) bonds per nm², for the two new faces together.", "The slab is bare and stoichiometric. A learned potential (PET-OMat) chose its cut and starting positions, from which r²SCAN relaxed it. A reconstruction may have been missed, and no other thickness was tried."], "structure": {"cell": {"a": 7.028, "b": 3.574, "c": 8.343}, "sites": [["Zr", "4c", 0.0485, 0.25, 0.1676], ["Mo", "4c", 0.1277, 0.25, 0.5598], ["Ge", "4c", 0.2509, 0.25, 0.8615]], "relaxed_in": "r²SCAN", "starting_structure": "a calculated one from the Materials Project", "slab": {"atoms": 24, "thickness_A": 16.7, "surface_cell": {"a": 3.57, "b": 7.03, "gamma": 90.0}}}, "values": {"surface_energy_J_per_m2": 2.29, "work_function_eV": 4.15, "tensile_surface_stress_averaged_over_directions_N_per_m": 2.8, "outer_atoms_move_out_from_slab_middle_A": {"Zr": -0.16}}, "ground_state": {"method": "r²SCAN", "program": "dft", "energy_above_hull_meV_per_atom": 0, "magnetic_order": "none"}, "run_times": {"this_property": ["The learned potential PET-OMat, first guess at the structure, which DFT may not use (12 atoms): 9 s on 4 vCPUs (Intel Xeon).", "The learned potential PET-OMat, screening and relaxations of candidate slabs, 3 runs (at most 112 atoms): from 33 s (1 face) to 3.8 min (14 faces) on 16 vCPUs (AMD EPYC), summing to 5.1 min.", "r²SCAN relaxation in a fixed cell (60 atoms, 20 k-points, cell with vacuum, 6 steps): 6 s on one H100 GPU.", "r²SCAN relaxation in a fixed cell, 2 runs (24 atoms, cell with vacuum, 5 steps): 2.8 min (44 k-points) and 4.5 min (66 k-points) on 4 vCPUs (Intel Xeon).", "r²SCAN single point, 2 runs (cell with vacuum): 52 s (24 atoms, 80 k-points) and 2.2 min (60 atoms, 42 k-points) on 16 vCPUs (Intel Xeon).", "r²SCAN single point, 4 runs: from 53 s (12 atoms, 1,040 k-points) to 8.5 min (24 atoms, 128 k-points, cell with vacuum) on 4 vCPUs (Intel Xeon), summing to 12 min.", "Together these used 3.5 vCPU-hours and 6 s of an H100.", "These runs were for 3 cuts of its faces together."]}}